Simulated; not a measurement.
{"formula": "BaGeO3", "space_group": "P2_12_12_1", "property": "Pockels effect", "method": {"name": "r²SCAN perturbation theory for χ⁽²⁾, the Raman tensors, the Born charges and the vibrations at Γ, in a clamped cell at 0 K and at low optical frequency", "program": "The DFT code, with our own scripts for combining those by Veithen, Gonze and Ghosez's formula", "known_error": "In our tests on ten bulk crystals with gaps over 1.5 eV in r²SCAN, a main entry was typically 16% from the measured one and 0.6 to 1.3 times it, but three or four times off against films of AlN and GaN, and other entries were rougher."}, "notes": ["r is in Voigt's notation, with x, y and z along a, b and c. Symmetry gives the entries that aren't listed, and all change sign in the inverted crystal.", "Each largest value is over all polarisations of the light and directions of the field. The field's sense, which isn't given, is the one that makes r positive, and its parts' signs follow that.", "A field E changes the refractive index n by −n³rE/2.", "The remaining notes are on the crystal's structure and ground state.", "A real form can lie above another if it is made at high pressure or temperature. DFT can also misrank two forms, as r²SCAN puts rutile above anatase, and hcp Co above bcc.", "The gap in r²SCAN is typically 20 to 30% too narrow, by our tests."], "structure": {"cell": {"a": 4.625, "b": 5.733, "c": 12.88}, "sites": [["Ba", "4a", 0.2239, 0.1832, 0.3606], ["Ge", "4a", 0.1745, 0.8072, 0.5761], ["O", "4a", 0.2096, 0.2864, 0.9491], ["O", "4a", 0.2371, 0.1025, 0.5884], ["O", "4a", 0.2446, 0.6154, 0.6757]], "relaxed_in": "r²SCAN", "starting_structure": "a calculated one from the Materials Project"}, "values": {"largest_r_pm_per_V": 0.98, "largest_n3r_pm_per_V": 5.28, "largest_n3r_over_the_permittivity_along_the_field_pm_per_V": 0.45, "of_the_largest_r": {"light_polarised": "at θ = 90° from z and φ = 45° from x", "field": "along c", "electrons_part_pm_per_V": 0.15, "ions_part_pm_per_V": 0.83, "clamped_permittivity_along_the_field": 11.7, "vibrations_that_give_most": [{"frequency_cm-1": 299, "part_pm_per_V": 0.76, "kinetic_energy": "88% on O and 12% on Ge"}, {"frequency_cm-1": 267, "part_pm_per_V": -0.62, "kinetic_energy": "79% on O and 20% on Ge"}, {"frequency_cm-1": 129, "part_pm_per_V": 0.34, "kinetic_energy": "58% on Ba, 24% on O and 18% on Ge"}]}, "r_pm_per_V": {"r63": 0.98, "r52": 0.48, "r41": 0.36}, "electrons_parts_pm_per_V": {"r63": 0.15, "r52": 0.15, "r41": 0.15}, "ions_parts_pm_per_V": {"r63": 0.83, "r52": 0.33, "r41": 0.21}, "refractive_indices_for_light_polarised": {"along a": 1.756, "along b": 1.755, "along c": 1.748}}, "measured": ["Measured on BaGeO3 (hexagonal): refractive index 1.726 (at 589 nm, greatest principal value).", "Measured on BaGeO3 (hexagonal): refractive index 1.678 (at 589 nm, least principal value)."], "ground_state": {"method": "r²SCAN", "program": "dft", "energy_above_hull_meV_per_atom": 15, "magnetic_order": "none"}, "notes_on_the_results": {"notes": ["The electrons' response keeps r²SCAN's own gap, which is about 4.4 eV on its k-mesh, though a mesh can miss the band edges. The cell is clamped, as above its acoustic resonances, so the part that a piezoelectric strain adds is left out.", "The product n³r is largest for about the same light and field as r.", "The ratio of n³r to the clamped permittivity along the field is largest for about the same light and field as r.", "The remaining notes are on the crystal's structure and ground state.", "The crystal lies 15 meV per atom above another structure of this formula, one from OQMD in space group C2/c."]}, "run_times": {"this_property": ["r²SCAN DFPT Raman tensors and χ⁽²⁾ with their ground state (20 atoms, 24 k-points, 72-point k-mesh for the field's response in a reduced basis): 21 min on 16 vCPUs (AMD EPYC).", "r²SCAN DFPT Γ-point phonons, permittivity and Born charges with their ground state (20 atoms, 24 k-points, 6×6×6 k-mesh for the field's response in a reduced basis): 9.6 min on 16 vCPUs (Intel Xeon).", "Together these used 8.1 vCPU-hours."]}}